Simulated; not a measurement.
{"material": "amorphous Si₈₉Al₁₁ oxynitride with 66% N", "family": "silicate glasses and oxynitrides", "design": {"base": "Si", "second": "Al", "second_percent": 11, "third": null, "third_percent": 0, "fourth": null, "fourth_percent": 0, "nitrogen": 66}, "nominal_atomic_percent": {"Al": 4.47, "N": 39.2, "O": 20.19, "Si": 36.14}, "method": "One cell of this glass, which learned potentials quenched from the melt and DFT then relaxed. One cell's values scatter about the glass's. Springs kept the hot anions from pairing. So fast a quench leaves more disorder than a real glass has, and the composition may really crystallise or unmix. VASP then calculated the cells in r²SCAN+rVV10 at one k-point, without spin. A cell counts as relaxed if no force is over 0.15 eV/Å. A learned potential proposes how the ions follow a strain or a field, and directions in which it slides are pinned. That can leave one cell's modulus a fifth too high. The moduli are Voigt's averages, an upper bound. Neighbours are counted within 1.32 times the cation's usual distance to its three nearest anions, and their means are over the cations. The mean bond length averages each kind of bond's median. The formation energy is from the elements' crystals and molecules, whose runs had their own cutoff and k-meshes, with no correction. The electrons' responses are plain r²SCAN's. The spectrum is of independent electrons on a finer mesh, with the empty bands raised by HSE06's shift. Tauc's line is fitted where α is 30,000 to 200,000 per cm, and no gap is given where it ends well below the cells' lowest transitions. The index is at 633 nm, from ε∞ in a finite field, with that spectrum's dispersion.", "check_against_measurements": {"summary": "Against measurements on dense films and bulk glasses of oxides and oxynitrides, this method's mean error, and its root-mean-square error in a change, were: density 1% low and 5% (45 cases); Young's modulus 18% low and 21% (29 cases); index 1% high and 3% (34 cases); dielectric constant κ 3% low and 37% (76 cases); Tauc gap 13% low and 23% (31 cases, and 1 with no value). Over amorphous materials of all sorts, they were 1% high and 2% for 50 bond lengths, and 1% high and 13% for 53 coordination numbers. No formation energy or thermal conductivity was compared.", "properties": {"density": {"bar": "met", "least_change_taken_as_resolved": "12%"}, "Young's modulus": {"bar": "missed, with an error in a change of 21% (23% among films), against a bar of 11% and 64% for predicting no change", "least_change_taken_as_resolved": "26%"}, "refractive index": {"bar": "missed, with an error in a change of 4.1% among films, against a bar of 3.5% and 19% for predicting no change", "least_change_taken_as_resolved": "7%"}, "dielectric constant κ": {"bar": "missed, with an error in a change of 37% (45% among films), against a bar of 15% and 90% for predicting no change", "least_change_taken_as_resolved": "45%"}, "Tauc gap": {"bar": "missed, with an error in a change of 23%, against a bar of 9% and 39% for predicting no change", "least_change_taken_as_resolved": "26%"}, "mean bond length": {"bar": "missed, with an error in a change of 2.7% among films, against a bar of 2% and 22% for predicting no change", "least_change_taken_as_resolved": "4%"}, "mean coordination number": {"bar": "missed, with an error in a change of 13% (15% among films), against a bar of 10% and 69% for predicting no change", "least_change_taken_as_resolved": "17%"}}}, "atoms_in_the_cell": {"Al": 5, "N": 39, "O": 21, "Si": 36}, "density_g_per_cm3": 2.717, "youngs_modulus_gpa": 165.48, "mean_coordination": 3.951, "mean_bond_length_angstrom": 1.728, "formation_energy_ev_per_atom": -1.641, "static_dielectric_constant": 6.604, "refractive_index": 1.827, "tauc_gap_ev": 4.564, "bulk_modulus_gpa": 107.26, "shear_modulus_gpa": 66.572, "electronic_dielectric_constant": 3.258, "hse06_gap_between_levels_at_gamma_ev": 4.448, "failures": [], "structure_from_the_learned_potential": {"cubic_cell_side_angstrom": 10.765, "positions_angstrom": {"Al": [[8.77, 1.181, 8.236], [6.002, 0.038, 9.21], [4.67, 0.558, 6.78], [3.465, 2.283, 2.469], [5.509, 9.025, 3.747]], "N": [[8.732, 1.272, 0.892], [5.205, 6.419, 10.602], [7.543, 7.612, 10.37], [9.997, 9.584, 10.129], [2.164, 3.252, 3.246], [4.879, 3.801, 10.06], [10.131, 3.335, 2.589], [3.664, 9.014, 3.979], [3.231, 10.402, 1.342], [6.8, 2.183, 2.914], [0.892, 8.303, 8.777], [7.244, 5.136, 9.05], [4.756, 1.237, 8.528], [1.123, 6.629, 2.923], [3.024, 2.292, 0.623], [10.197, 8.69, 3.599], [9.331, 7.013, 8.541], [10.46, 0.304, 8.019], [3.386, 6.889, 8.548], [0.28, 10.632, 5.467], [3.047, 10.488, 6.235], [2.173, 7.499, 5.994], [4.075, 4.179, 4.954], [9.972, 7.341, 0.793], [5.941, 0.795, 0.497], [6.245, 7.579, 8.329], [4.337, 0.945, 3.288], [1.138, 4.762, 4.881], [6.3, 5.002, 3.507], [2.778, 5.239, 0.494], [1.871, 10.439, 10.062], [5.144, 9.39, 10.124], [4.603, 3.772, 2.124], [1.745, 0.228, 3.644], [8.703, 9.175, 6.016], [6.489, 10.412, 4.54], [2.766, 7.639, 0.591], [8.401, 0.835, 6.492], [10.437, 6.934, 5.779]], "O": [[9.908, 0.612, 3.074], [3.682, 6.167, 2.972], [4.08, 3.662, 7.506], [6.619, 3.821, 6.733], [0.611, 1.298, 1.017], [8.312, 2.781, 8.602], [0.984, 9.146, 1.636], [0.883, 5.844, 7.791], [6.947, 4.279, 0.889], [8.181, 9.482, 1.221], [9.096, 4.836, 7.084], [6.171, 10.361, 7.269], [5.93, 7.459, 4.247], [7.83, 0.113, 9.427], [7.577, 6.999, 2.172], [5.144, 5.878, 6.594], [5.349, 1.763, 5.618], [8.348, 6.745, 4.536], [2.105, 2.206, 5.742], [4.542, 8.407, 6.523], [5.556, 9.231, 2.024]], "Si": [[4.6, 2.807, 8.751], [1.837, 7.198, 7.762], [0.657, 3.986, 3.319], [8.323, 7.834, 1.047], [5.015, 10.183, 0.874], [0.128, 10.329, 3.791], [10.211, 7.908, 9.779], [6.152, 4.952, 10.342], [2.207, 9.227, 0.547], [5.088, 4.292, 6.37], [0.512, 10.026, 9.063], [3.709, 3.814, 0.563], [10.094, 1.777, 1.942], [0.105, 7.88, 2.21], [7.345, 10.339, 6.041], [2.085, 0.949, 0.445], [5.778, 1.164, 4.162], [1.117, 6.508, 4.921], [6.367, 3.766, 2.33], [3.511, 6.516, 10.254], [10.104, 6.108, 7.259], [3.259, 8.848, 5.625], [2.445, 3.577, 4.907], [7.048, 6.541, 3.63], [4.563, 4.926, 3.487], [9.761, 10.555, 6.511], [2.529, 6.4, 1.84], [7.837, 4.082, 7.82], [3.237, 10.409, 3.147], [1.842, 0.599, 5.398], [7.143, 1.351, 1.461], [5.907, 7.914, 10.002], [7.684, 6.794, 8.885], [4.842, 7.165, 7.491], [9.335, 7.962, 4.982], [8.735, 10.471, 0.036]]}}, "structure_relaxed_by_dft": {"cubic_cell_side_angstrom": 10.742, "positions_angstrom": {"Al": [[8.746, 1.174, 8.227], [5.98, 0.026, 9.177], [4.65, 0.557, 6.763], [3.455, 2.277, 2.469], [5.506, 9.0, 3.724]], "N": [[8.707, 1.274, 0.855], [5.193, 6.411, 10.583], [7.534, 7.604, 10.348], [9.99, 9.564, 10.102], [2.126, 3.178, 3.257], [4.869, 3.799, 10.046], [10.073, 3.342, 2.539], [3.664, 8.986, 3.958], [3.225, 10.386, 1.338], [6.785, 2.17, 2.899], [0.901, 8.287, 8.749], [7.235, 5.128, 9.038], [4.729, 1.23, 8.511], [1.149, 6.679, 2.945], [3.022, 2.292, 0.621], [10.161, 8.677, 3.593], [9.331, 6.987, 8.527], [10.436, 0.314, 7.996], [3.391, 6.871, 8.52], [0.262, 10.628, 5.449], [3.036, 10.455, 6.219], [2.184, 7.473, 5.967], [4.051, 4.171, 4.945], [9.967, 7.321, 0.785], [5.918, 0.8, 0.475], [6.247, 7.561, 8.302], [4.335, 0.945, 3.27], [1.124, 4.747, 4.854], [6.294, 4.985, 3.523], [2.77, 5.237, 0.514], [1.876, 10.435, 10.028], [5.11, 9.363, 10.091], [4.586, 3.774, 2.136], [1.742, 0.219, 3.645], [8.68, 9.161, 6.007], [6.472, 10.385, 4.527], [2.741, 7.633, 0.581], [8.368, 0.846, 6.481], [10.426, 6.923, 5.775]], "O": [[9.881, 0.617, 3.044], [3.692, 6.175, 2.962], [4.053, 3.656, 7.495], [6.599, 3.789, 6.746], [0.598, 1.308, 0.985], [8.289, 2.763, 8.62], [0.972, 9.157, 1.629], [0.9, 5.811, 7.777], [6.934, 4.253, 0.893], [8.186, 9.447, 1.236], [9.082, 4.814, 7.074], [6.148, 10.337, 7.256], [5.923, 7.443, 4.244], [7.807, 0.081, 9.399], [7.575, 6.97, 2.182], [5.143, 5.856, 6.561], [5.327, 1.765, 5.602], [8.335, 6.723, 4.554], [2.097, 2.198, 5.757], [4.544, 8.39, 6.499], [5.551, 9.219, 2.007]], "Si": [[4.577, 2.803, 8.743], [1.844, 7.181, 7.736], [0.621, 3.906, 3.339], [8.314, 7.8, 1.05], [4.994, 10.165, 0.858], [0.119, 10.312, 3.772], [10.203, 7.887, 9.765], [6.142, 4.951, 10.328], [2.198, 9.225, 0.536], [5.072, 4.267, 6.355], [0.52, 10.013, 9.033], [3.699, 3.812, 0.571], [10.052, 1.777, 1.907], [0.109, 7.881, 2.207], [7.321, 10.318, 6.03], [2.08, 0.955, 0.442], [5.774, 1.162, 4.146], [1.119, 6.498, 4.891], [6.358, 3.757, 2.341], [3.501, 6.503, 10.235], [10.098, 6.085, 7.244], [3.262, 8.822, 5.601], [2.429, 3.562, 4.906], [7.043, 6.518, 3.64], [4.557, 4.935, 3.494], [9.728, 10.545, 6.496], [2.517, 6.408, 1.848], [7.826, 4.063, 7.823], [3.232, 10.384, 3.143], [1.828, 0.594, 5.397], [7.119, 1.365, 1.428], [5.895, 7.899, 9.976], [7.681, 6.783, 8.863], [4.847, 7.144, 7.463], [9.32, 7.948, 4.986], [8.718, 10.435, 0.039]]}}, "run_times": ["melt and quench on the learned potential PET-MAD-S 1.6 (with VASP's single points, to correct its pressure), 6 runs (101 atoms): 3,361 to 6,770 s each on 4 vCPUs (AMD EPYC, Intel Xeon).", "r²SCAN+rVV10 relaxation in VASP, 6 runs (101 atoms): 186 to 2,233 s each on 16 vCPUs (AMD EPYC, Intel Xeon).", "r²SCAN response to a field in VASP, 4 runs (101 atoms): 856 to 2,700 s each on 16 vCPUs (AMD EPYC).", "r²SCAN+rVV10 force constants in VASP, 4 runs (101 atoms): 381 to 851 s each on 16 vCPUs (AMD EPYC).", "r²SCAN+rVV10 elastic constants in VASP, 6 runs (101 atoms): 582 to 1,763 s each on 16 vCPUs (AMD EPYC, Intel Xeon).", "HSE06 levels in VASP, 4 runs (101 atoms): 121 to 171 s each on 16 vCPUs (AMD EPYC).", "r²SCAN optical spectrum in VASP, 4 runs (101 atoms): 444 to 641 s each on 16 vCPUs (AMD EPYC)."]}